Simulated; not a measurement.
{"formula": "Ba2Cu6GaAl", "space_group": "R-3m", "property": "plasma frequency and Fermi velocity", "method": {"name": "r²SCAN", "program": "The DFT code and BoltzTraP2 26.3.1", "known_error": "In our tests on 28 metals, its plasma frequencies missed the measured ones by 13% in the median and were mostly too high, most of all in the magnets Fe and FeSn, at 1.7 and 2.6 times the measured."}, "notes": ["BoltzTraP2 interpolated the bands from 344 irreducible k-points. The sums over the Fermi surface are at 300 K, without spin–orbit coupling. The plasma frequency is Drude's, unscreened. All electrons are taken to have one mean free path λ, which isn't calculated. Correlations that make electrons heavier are left out."], "structure": {"cell": {"a": 6.384, "c": 17.125}, "sites": [["Ba", "6c", 0, 0, 0.2904], ["Cu", "18h", 0.1285, 0.8715, 0.1217], ["Ga", "3a", 0, 0, 0], ["Al", "3b", 0, 0, 0.5]], "relaxed_in": "r²SCAN", "starting_structure": "a calculated one from the Alexandria database"}, "values": {"plasma_frequency_eV": 3.33, "rms_fermi_velocity_1e5_m_per_s": 4.27, "resistivity_times_mean_free_path_1e-16_ohm_m2": 20.2, "lowest_plasma_frequency_eV": 3.23, "highest_plasma_frequency_eV": 3.37, "resistivity_times_mean_free_path_along_best_axis_1e-16_ohm_m2": 20.2, "resistivity_times_mean_free_path_along_worst_axis_1e-16_ohm_m2": 20.3}, "ground_state": {"method": "r²SCAN", "program": "dft", "energy_above_hull_meV_per_atom": 88, "magnetic_order": "none"}, "notes_on_the_results": {"notes": ["The plasma frequency is 3.37 eV in the ab plane and 3.23 along c, with a root mean square of 3.33. On their own k-mesh, these sums have 0.47 states per eV and atom at the Fermi level.", "The resistivity times λ is 20.2 × 10⁻¹⁶ Ω m² in the ab plane and 20.3 along c, with a harmonic mean of 20.2."]}, "run_times": {"this_property": ["r²SCAN single point with band energies (10 atoms, 6×6×6 k-mesh, bands at 49 k-points): 13 s on 4 vCPUs (AMD EPYC).", "r²SCAN single point with band energies, 4 runs (10 atoms, 6×6×6 k-mesh): from 12 s (bands at 146 k-points) to 50 s (bands at 320 k-points) on 16 vCPUs, summing to 95 s.", "BoltzTraP2, band interpolation and Boltzmann transport, 3 runs (10 atoms, 5 bands): from 3 s (49 irreducible k-points) to 4 s (146 irreducible k-points) on 4 vCPUs (AMD EPYC), summing to 10 s.", "Together these used 27 vCPU-minutes."]}}